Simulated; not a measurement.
{"formula": "HfCo4In", "space_group": "F-43m", "property": "electric field gradients and quadrupole couplings", "method": {"name": "r²SCAN", "program": "dft", "known_error": "In our tests on 74 crystals, none a known magnet or with a U, 83 quadrupole couplings lay typically 10% from the measured ones, but small ones can be far off, and in four salts with nearly degenerate d orbitals Fe's Mössbauer splittings were mostly 1.6 to 3 times too large."}, "notes": ["The gradients are for atoms at rest. Vzz is the tensor's principal value of largest size. A coupling is the size of eQVzz/h, for the isotope's tabulated quadrupole moment Q (Stone, IAEA, INDC(NDS)-0833, 2021).", "Spin–orbit coupling is left out, which can move the gradients at and beside Hf and In. In our tests it moved some heavy elements' by next to nothing, and Bi's in Bi₂Se₃ by over half.", "The gradients are those of the magnetic state, whose order, uneven filling of the orbitals or slight distortion can give a site a gradient or an asymmetry that the structure's symmetry forbids. Where it makes a site's atoms differ, the largest is given. An NQR line leaves out the hyperfine field of that order, which would split it.", "The remaining notes are on the crystal's structure and ground state.", "r²SCAN puts the magnetic metals Cr, Fe and Co too low in energy beside many of their compounds, so one that has been made can seem unstable, most of all where that element is among its competing phases.", "r²SCAN can give a metal moments that are too large, or that the real one lacks, and can choose the wrong order."], "values": {"sites": {"Hf": {"Vzz_1e21_V_per_m2": 0.0}, "Co": {"Vzz_1e21_V_per_m2": -4.12, "asymmetry": 0.0, "Vzz_axis": "along ⟨111⟩", "isotope": "59Co", "quadrupole_coupling_size_MHz": 41.8, "highest_NQR_line_MHz": 8.96}, "In": {"Vzz_1e21_V_per_m2": 0.0}}}, "structure": {"cell": {"a": 6.916}, "sites": [["Hf", "4a", 0, 0, 0], ["Co", "16e", 0.6262, 0.6262, 0.6262], ["In", "4c", 0.25, 0.25, 0.25]], "relaxed_in": "r²SCAN", "starting_structure": "a calculated one from the Alexandria database"}, "ground_state": {"method": "r²SCAN", "program": "dft", "energy_above_hull_meV_per_atom": 39, "magnetic_order": "ferromagnetic"}, "notes_on_the_results": {"notes": ["Among the atoms of Co, Vzz lies along 4 different directions.", "By Löwdin's projections, Co's d orbitals hold 7.75 electrons, and dxy + dx²−y² − (dxz + dyz)/2 − dz² is +0.08, with z along the axis of Vzz. These counts move charge from anions to cations, so they compare only between sites with like neighbours, and to about 0.03 electron. A positive imbalance makes Vzz more positive, but uneven p orbitals, which aren't counted, often outweigh it."]}, "run_times": {"this_property": ["r²SCAN single point with electric field gradients (6 atoms, 17×17×17 k-mesh, spin-polarised): 44 s on 16 vCPUs (AMD EPYC).", "r²SCAN single point with electric field gradients (6 atoms, 13×13×13 k-mesh, spin-polarised): 95 s on 4 vCPUs (AMD EPYC).", "r²SCAN single point (6 atoms, 10×10×10 k-mesh, spin-polarised): 52 s on 4 vCPUs (AMD EPYC).", "Together these used 22 vCPU-minutes."]}}